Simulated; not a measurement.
{"formula": "Ba2Te2Se5", "space_group": "Imma", "property": "band gap", "method": {"name": "HSE06, without phonons or spin–orbit coupling, but for the values that name the coupling", "program": "dft", "known_error": "In our tests HSE06 closed several narrow gaps, of up to 0.3 eV, and an optical one of 0.75 eV. A zero can also be false where the real crystal has a lower symmetry."}, "notes": ["The calculation keeps the crystal's symmetry, so it could miss a gap that needs orbitals or charges to order, or atoms to pair."], "structure": {"cell": {"a": 7.298, "b": 22.176, "c": 7.787}, "sites": [["Ba", "8h", 0, 0.0995, 0.4623], ["Te", "4a", 0, 0, 0], ["Te", "4e", 0, 0.25, 0.0997], ["Se", "4e", 0, 0.25, 0.4166], ["Se", "8g", 0.25, 0.5123, 0.25], ["Se", "8h", 0, 0.1266, 0.0362]], "relaxed_in": "r²SCAN+rVV10", "starting_structure": "a calculated one from the Alexandria database"}, "values": {"band_gap_eV": 0.0, "band_gap_with_spin_orbit_eV": 0.0}, "ground_state": {"method": "r²SCAN+rVV10", "program": "dft", "energy_above_hull_meV_per_atom": 130, "band_gap_eV": 0.0, "band_gap_with_spin_orbit_eV": 0.0, "magnetic_order": "none"}, "notes_on_the_results": {"notes": ["When HSE06 is made self-consistent with spin–orbit coupling, there is still no gap.", "The remaining notes are on the crystal's structure and ground state.", "The crystal's relaxation began in space group Ima2 with 18 atoms in the primitive cell, and ended within 0.03 Å of the higher symmetry of space group Imma."]}, "run_times": {"this_property": ["HSE06 single point with band energies (18 atoms, 32 k-points, bands at 8 k-points): 99 s on 32 vCPUs (Intel Xeon).", "r²SCAN+SOC single point with band energies (18 atoms, 72 k-points, with a search for the band edges over many further k-points): 6.2 min on 16 vCPUs (Intel Xeon).", "HSE06+SOC single point with band energies (18 atoms, 32 k-points, bands at 3 k-points): 66 min on 8 vCPUs (Intel Xeon).", "r²SCAN single point (18 atoms, 15 k-points): 31 s on 4 vCPUs (Intel Xeon).", "r²SCAN single point (18 atoms, 147 k-points): 31 s on 16 vCPUs (Intel Xeon).", "r²SCAN single point with band energies (18 atoms, 72 k-points, bands at 93 k-points): 27 s on 16 vCPUs (AMD EPYC).", "Together these used 12 vCPU-hours."]}}